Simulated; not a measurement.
{"material": "amorphous C₉₅H₅ at 2.440 g/cm³", "nominal_atomic_percent": {"C": 95.0, "H": 5.0}, "how_its_cells_were_made": "Learned potentials (NEPs) cooled 6 melts of about 105 atoms (starting temperature 4000 K) at 140 to 560 K/ps, at the stated density. Of several coolings of each, the amorphous one of lowest energy was annealed by the learned potential PET-MAD. The amorphous ones were 3 from NEP89. VASP, in r²SCAN+rVV10 without spin, then relaxed each glass's atoms at 0 K. Springs hindered gas molecules from forming while it was hot. The density is an input. So fast a quench leaves far more dangling bonds than a real film has, and the composition may really crystallise or unmix.", "cell": "Number 1 of 3. One cell's values scatter about the glass's.", "atoms_in_the_cell": {"C": 100, "H": 6}, "structure": {"method": "A learned potential's quench, last relaxed in r²SCAN+rVV10 by our DFT code.", "cubic_cell_side_angstrom": 9.366, "positions_angstrom": {"C": [[4.52, 5.34, 5.47], [3.94, 8.21, 5.3], [3.06, 6.29, 1.0], [4.66, 4.1, 6.11], [6.55, 4.24, 2.49], [1.69, 7.42, 5.76], [5.77, 1.06, 6.31], [0.28, 0.88, 3.67], [5.21, 1.97, 5.33], [5.27, 7.57, 5.03], [1.76, 3.72, 8.05], [8.88, 5.26, 2.11], [2.86, 0.29, 7.57], [3.16, 6.49, 7.66], [8.79, 1.24, 0.88], [1.02, 7.45, 8.2], [8.86, 4.99, 7.71], [9.26, 8.15, 7.75], [1.91, 4.76, 2.9], [9.06, 5.83, 6.56], [2.46, 1.48, 3.03], [0.97, 5.32, 2.0], [2.89, 2.53, 6.34], [5.55, 6.27, 5.54], [8.29, 8.11, 8.8], [4.07, 3.48, 3.15], [5.2, 0.01, 7.05], [0.21, 2.38, 3.56], [1.59, 6.19, 1.02], [8.77, 7.19, 0.47], [2.37, 1.5, 7.16], [0.77, 1.38, 1.16], [5.96, 8.59, 7.95], [6.97, 7.55, 3.27], [3.23, 5.81, 5.19], [0.76, 3.07, 5.89], [5.22, 7.48, 8.4], [7.86, 0.74, 1.9], [8.32, 1.8, 8.89], [3.76, 5.0, 1.29], [1.75, 1.31, 0.05], [3.85, 9.22, 4.2], [3.47, 2.29, 2.45], [7.99, 4.25, 2.78], [2.6, 0.47, 3.94], [7.56, 4.8, 8.16], [0.88, 3.22, 4.51], [6.46, 0.93, 1.61], [3.91, 1.93, 1.2], [6.04, 6.28, 1.17], [8.31, 3.11, 3.56], [4.96, 2.79, 0.76], [6.23, 4.77, 1.0], [9.12, 2.5, 6.56], [4.03, 7.49, 7.66], [5.6, 3.54, 3.29], [7.2, 8.99, 8.41], [7.44, 2.61, 4.6], [2.49, 0.18, 9.01], [8.23, 6.42, 1.54], [1.56, 4.34, 4.23], [9.11, 8.5, 6.29], [4.09, 2.77, 5.78], [3.37, 8.87, 0.62], [5.28, 0.24, 2.06], [6.55, 4.97, 7.23], [7.22, 4.12, 0.02], [1.29, 0.16, 4.5], [2.02, 4.98, 5.53], [3.22, 4.5, 2.47], [3.88, 8.74, 6.86], [3.79, 7.46, 0.84], [7.89, 2.18, 5.92], [1.97, 3.71, 6.51], [6.06, 2.7, 4.4], [7.28, 2.76, 0.11], [1.52, 2.16, 8.22], [6.72, 5.93, 6.2], [2.95, 7.14, 5.13], [7.96, 6.53, 6.02], [5.5, 4.05, 7.18], [7.06, 1.41, 6.75], [6.22, 2.11, 0.77], [7.56, 0.89, 7.99], [4.87, 4.2, 0.76], [5.16, 7.06, 0.4], [5.82, 8.09, 3.93], [4.14, 0.47, 1.2], [1.08, 1.61, 2.57], [1.09, 6.07, 6.15], [0.34, 4.01, 8.31], [8.66, 9.31, 3.0], [8.24, 8.02, 3.89], [1.84, 6.81, 7.22], [8.23, 7.86, 5.43], [4.98, 9.07, 3.35], [0.78, 6.92, 0.14], [9.36, 2.53, 8.06], [0.98, 8.68, 5.53], [6.95, 6.81, 2.16]], "H": [[9.32, 8.76, 2.32], [3.45, 5.54, 8.09], [9.03, 7.31, 3.61], [3.68, 3.38, 4.17], [2.57, 4.16, 8.63], [5.52, 3.19, 7.82]]}}, "density": {"method": "It's an input.", "g_per_cm3": 2.44}, "pressure": {"method": "The static pressure at that density, in r²SCAN+rVV10 by our DFT code.", "known_error": "It was within 1.5 GPa of VASP's in 19 films. It depends on the quench, and isn't a prediction of a deposited film's stress.", "gpa": 5.4}, "thermal_conductivity": {"method": "Calculated by the harmonic theory of Allen and Feldman, in r²SCAN+rVV10 without spin, by our plane-wave PAW DFT code. That relaxed the cell's atoms again at its volume, to 0.003 eV/Å, and found its force constants by perturbation theory, at 500 eV and the k-point (¼, ¼, ¼). They were interpolated to 4×4×4 wavevectors. The long-ranged forces of the Born charges are left out in this cell, where the filled and empty levels at that k-point, which may be a defect's, lie within 0.5 eV, and the levels there are smeared by 0.05 eV. A mode's diffusivity sums its couplings to the others by the heat flux, and we gave that sum's delta function a Gaussian's standard deviation of 2.7 meV, which is four spacings of the lower half of the modes. The modes have Bose–Einstein statistics, and the structure is frozen at every temperature. Anharmonicity, the long free paths of sound waves, any electrons' heat and a film's interfaces are left out.", "known_error": "It failed its check, and can read far too low. For 17 films of silicon nitride, silicon and carbon at room temperature, it gave a median 0.7 of the measured value, and 0.4 to 1.0 for eight in ten. It told them apart no better than one constant does. Hydrogenated silicon came out at a third of the measured value, and a bulk diamond-like carbon at under a tenth. Three carbon films read 0.8 to 1.5 at room temperature, and 0.4 to 0.9 at 100 K.", "cautions": ["Some of these results are doubtful; see the notes after them."], "at_300_k_w_per_m_k": 1.9, "along_x_y_and_z_at_300_k_w_per_m_k": [2.36, 1.62, 1.73], "by_temperature_w_per_m_k": {"100 K": 0.451, "150 K": 0.841, "200 K": 1.23, "250 K": 1.59, "300 K": 1.9, "400 K": 2.38, "500 K": 2.7, "600 K": 2.92}, "notes_on_the_results": {"cautions": ["In this cell, halving or doubling the Gaussian changes the value at 100 K by 23%."]}}, "notes_on_the_results": {"remarks": ["3 of the 6 melts ended with crystallites or stacked layers, and are left out."]}, "run_times": ["r²SCAN+rVV10 relaxation, perturbation theory and Allen–Feldman sums in our DFT code (106 atoms): 364 s on 16 vCPUs (AMD EPYC)."]}